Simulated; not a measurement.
{"material": "amorphous Sn₆₇Zn₃₃ oxide", "family": "amorphous oxide semiconductors", "design": {"base": "Sn", "second": "Zn", "second_percent": 33, "third": null, "third_percent": 0, "fourth": null, "fourth_percent": 0}, "nominal_atomic_percent": {"O": 62.55, "Sn": 25.09, "Zn": 12.36}, "method": "One cell of this glass, which learned potentials quenched from the melt and DFT then relaxed. One cell's values scatter about the glass's. Springs kept the hot anions from pairing. So fast a quench leaves more disorder than a real glass has, and the composition may really crystallise or unmix. VASP then calculated the cells in r²SCAN+rVV10 at one k-point, without spin. A learned potential proposes how the ions follow a strain or a field, and directions in which it slides are pinned. That can leave one cell's modulus a fifth too high. The moduli are Voigt's averages, an upper bound. Neighbours are counted within 1.32 times the cation's usual distance to its three nearest anions, and their means are over the cations. The mean bond length averages each kind of bond's median. The formation energy is from the elements' crystals and molecules, with no correction. The electrons' responses are plain r²SCAN's. The spectrum is of independent electrons on a finer mesh, with the empty bands raised by HSE06's shift. Tauc's line is fitted where α is 30,000 to 200,000 per cm, and no gap is given where it ends well below the cells' lowest transitions. The index is at 633 nm, from ε∞ in a finite field, with that spectrum's dispersion.", "check_against_measurements": {"summary": "Against measurements on dense films and bulk glasses of oxides and oxynitrides, this method's mean error, and its root-mean-square error in a change, were: density 1% low and 5% (45 cases); Young's modulus 18% low and 21% (29 cases); index 1% high and 3% (34 cases); dielectric constant κ 3% low and 37% (76 cases); Tauc gap 13% low and 23% (31 cases, and 1 with no value). Over amorphous materials of all sorts, they were 1% high and 2% for 50 bond lengths, and 1% high and 13% for 53 coordination numbers. No formation energy or thermal conductivity was compared.", "properties": {"density": {"bar": "met", "least_change_taken_as_resolved": "12%"}, "Young's modulus": {"bar": "missed, with an error in a change of 21% (23% among films), against a bar of 11% and 64% for predicting no change", "least_change_taken_as_resolved": "26%"}, "refractive index": {"bar": "missed, with an error in a change of 4.1% among films, against a bar of 3.5% and 19% for predicting no change", "least_change_taken_as_resolved": "7%"}, "dielectric constant κ": {"bar": "missed, with an error in a change of 37% (45% among films), against a bar of 15% and 90% for predicting no change", "least_change_taken_as_resolved": "57%"}, "mean bond length": {"bar": "missed, with an error in a change of 2.7% among films, against a bar of 2% and 22% for predicting no change", "least_change_taken_as_resolved": "4%"}, "mean coordination number": {"bar": "missed, with an error in a change of 13% (15% among films), against a bar of 10% and 69% for predicting no change", "least_change_taken_as_resolved": "17%"}}}, "atoms_in_the_cell": {"O": 62, "Sn": 25, "Zn": 12}, "density_g_per_cm3": 6.134, "youngs_modulus_gpa": 113.2, "mean_coordination": 5.189, "mean_bond_length_angstrom": 2.04, "formation_energy_ev_per_atom": -1.686, "bulk_modulus_gpa": 100.522, "shear_modulus_gpa": 43.13, "failures": [], "structure_from_the_learned_potential": {"cubic_cell_side_angstrom": 10.871, "positions_angstrom": {"O": [[4.42, 4.614, 2.982], [6.868, 5.991, 6.946], [3.63, 1.632, 3.362], [1.61, 4.536, 7.762], [9.722, 0.866, 1.686], [1.009, 5.045, 1.933], [2.641, 2.631, 9.686], [10.753, 2.79, 6.835], [5.811, 3.893, 10.255], [5.534, 9.856, 3.816], [10.213, 9.979, 10.303], [0.439, 6.989, 9.462], [3.791, 3.003, 1.02], [8.41, 9.056, 4.905], [8.744, 8.376, 8.408], [3.822, 0.06, 8.418], [8.957, 0.43, 7.355], [5.021, 8.658, 7.455], [2.42, 10.764, 10.779], [0.598, 10.654, 3.84], [4.256, 5.927, 8.261], [2.495, 1.835, 7.057], [2.778, 10.076, 5.748], [9.513, 6.02, 6.69], [10.043, 8.68, 2.157], [1.349, 9.979, 8.154], [9.309, 3.536, 2.1], [6.816, 6.789, 9.702], [4.45, 6.659, 5.156], [7.504, 8.454, 1.559], [1.021, 5.126, 5.066], [7.419, 10.848, 2.291], [6.181, 4.288, 5.083], [7.214, 6.623, 4.018], [5.084, 1.275, 5.451], [6.105, 1.376, 8.62], [5.093, 0.397, 1.007], [10.641, 8.646, 6.555], [2.783, 5.315, 10.438], [5.123, 3.567, 7.728], [1.609, 7.919, 1.124], [5.108, 9.051, 10.621], [2.905, 10.126, 2.53], [9.069, 3.77, 4.733], [6.321, 5.712, 1.643], [0.108, 1.638, 9.283], [9.816, 6.281, 4.078], [0.225, 4.371, 10.408], [0.732, 2.776, 4.158], [1.318, 8.034, 4.356], [8.316, 1.223, 4.5], [3.115, 7.978, 9.325], [2.016, 7.316, 6.978], [8.517, 4.714, 9.211], [7.768, 3.24, 7.012], [6.364, 2.707, 2.637], [9.311, 6.087, 0.77], [7.695, 10.577, 10.361], [1.452, 1.998, 1.412], [3.596, 3.822, 5.568], [4.624, 7.871, 2.196], [8.417, 2.361, 10.14]], "Sn": [[1.934, 0.85, 9.017], [5.481, 3.991, 1.323], [9.226, 0.646, 9.38], [10.635, 4.461, 3.505], [5.177, 7.651, 9.128], [1.633, 3.409, 5.988], [0.341, 6.427, 0.531], [4.526, 1.639, 7.347], [0.319, 6.897, 5.679], [8.226, 1.883, 2.577], [9.064, 2.128, 6.099], [3.231, 1.035, 1.363], [1.09, 9.048, 2.717], [1.89, 3.701, 0.482], [2.166, 6.217, 8.671], [5.745, 9.476, 1.774], [7.082, 3.199, 8.854], [4.95, 5.26, 6.446], [8.903, 9.94, 1.046], [3.07, 9.098, 7.478], [5.307, 6.451, 3.382], [8.028, 5.355, 5.341], [4.888, 3.018, 4.201], [8.316, 6.465, 8.314], [3.871, 10.742, 4.298]], "Zn": [[10.725, 8.768, 8.749], [7.321, 10.406, 4.312], [7.538, 6.752, 0.637], [3.011, 8.926, 0.155], [5.766, 0.044, 9.981], [0.107, 3.542, 8.643], [9.241, 4.078, 0.173], [8.764, 9.322, 6.709], [4.033, 4.019, 9.364], [0.378, 1.377, 2.862], [0.796, 9.837, 5.525], [8.698, 7.827, 3.43]]}}, "structure_relaxed_by_dft": {"cubic_cell_side_angstrom": 10.87, "positions_angstrom": {"O": [[4.416, 4.611, 2.987], [6.87, 5.987, 6.95], [3.638, 1.634, 3.354], [1.595, 4.543, 7.764], [9.731, 0.86, 1.673], [1.015, 5.042, 1.937], [2.641, 2.635, 9.686], [10.763, 2.774, 6.833], [5.818, 3.888, 10.257], [5.529, 9.856, 3.804], [10.214, 9.966, 10.294], [0.432, 6.993, 9.457], [3.785, 3.012, 1.016], [8.382, 9.05, 4.908], [8.724, 8.37, 8.414], [3.83, 0.055, 8.422], [8.964, 0.429, 7.346], [5.029, 8.64, 7.454], [2.411, 10.772, 10.764], [0.575, 10.648, 3.862], [4.252, 5.918, 8.269], [2.507, 1.838, 7.056], [2.793, 10.073, 5.746], [9.515, 6.016, 6.685], [10.042, 8.683, 2.154], [1.342, 9.994, 8.12], [9.308, 3.538, 2.108], [6.812, 6.764, 9.697], [4.457, 6.651, 5.158], [7.506, 8.452, 1.565], [1.035, 5.132, 5.068], [7.415, 10.85, 2.28], [6.192, 4.268, 5.089], [7.212, 6.615, 4.019], [5.094, 1.27, 5.45], [6.126, 1.365, 8.605], [5.079, 0.394, 0.999], [10.626, 8.638, 6.556], [2.77, 5.328, 10.448], [5.137, 3.563, 7.728], [1.601, 7.919, 1.134], [5.121, 9.042, 10.62], [2.886, 10.132, 2.528], [9.081, 3.773, 4.738], [6.314, 5.716, 1.633], [0.1, 1.645, 9.289], [9.825, 6.29, 4.069], [0.216, 4.373, 10.414], [0.744, 2.78, 4.162], [1.329, 8.026, 4.356], [8.311, 1.233, 4.485], [3.11, 7.982, 9.328], [2.02, 7.322, 6.978], [8.545, 4.701, 9.202], [7.792, 3.235, 7.02], [6.367, 2.705, 2.626], [9.316, 6.094, 0.774], [7.691, 10.574, 10.358], [1.444, 1.999, 1.419], [3.602, 3.817, 5.575], [4.613, 7.871, 2.196], [8.402, 2.354, 10.161]], "Sn": [[1.926, 0.861, 8.999], [5.477, 3.994, 1.325], [9.223, 0.644, 9.378], [10.64, 4.468, 3.509], [5.174, 7.642, 9.135], [1.637, 3.421, 5.996], [0.349, 6.423, 0.529], [4.54, 1.632, 7.347], [0.322, 6.9, 5.675], [8.227, 1.876, 2.556], [9.074, 2.124, 6.085], [3.221, 1.042, 1.354], [1.079, 9.048, 2.731], [1.882, 3.699, 0.483], [2.161, 6.22, 8.668], [5.745, 9.473, 1.762], [7.084, 3.197, 8.854], [4.955, 5.255, 6.451], [8.903, 9.938, 1.04], [3.076, 9.101, 7.485], [5.305, 6.451, 3.376], [8.025, 5.349, 5.342], [4.888, 3.016, 4.201], [8.324, 6.456, 8.313], [3.871, 10.743, 4.29]], "Zn": [[10.72, 8.767, 8.732], [7.314, 10.415, 4.305], [7.543, 6.756, 0.635], [2.994, 8.931, 0.162], [5.756, 0.046, 9.974], [0.072, 3.558, 8.638], [9.23, 4.075, 0.183], [8.752, 9.318, 6.708], [4.037, 4.025, 9.364], [0.372, 1.376, 2.879], [0.804, 9.854, 5.565], [8.69, 7.829, 3.427]]}}, "run_times": ["melt and quench on the learned potential PET-MAD-S 1.6, 6 runs (99 to 101 atoms): 2,217 to 5,783 s each on 16 vCPUs (AMD EPYC, Intel Xeon).", "r²SCAN+rVV10 relaxation in VASP, 6 runs (99 to 101 atoms): 583 to 1,154 s each on 16 vCPUs (AMD EPYC, Intel Xeon).", "r²SCAN response to a field in VASP, 4 runs (99 to 101 atoms): 1,616 to 3,401 s each on 16 vCPUs (AMD EPYC, Intel Xeon).", "r²SCAN+rVV10 force constants in VASP, 4 runs (99 to 101 atoms): 1,285 to 1,820 s each on 16 vCPUs (AMD EPYC, Intel Xeon).", "r²SCAN+rVV10 elastic constants in VASP, 6 runs (99 to 101 atoms): 2,351 to 3,590 s each on 16 vCPUs (AMD EPYC, Intel Xeon).", "HSE06 levels in VASP, 4 runs (99 to 101 atoms): 233 to 288 s each on 16 vCPUs (AMD EPYC, Intel Xeon).", "r²SCAN optical spectrum in VASP, 4 runs (99 to 101 atoms): 1,143 to 2,188 s each on 16 vCPUs (AMD EPYC, Intel Xeon)."]}